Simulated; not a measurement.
{"film": "amorphous In–Zn oxide (In:Zn = 2:1)", "defect": "an oxygen vacancy", "series": "Oxygen vacancies in amorphous In–Zn oxide (In:Zn = 2:1), from site to site", "method": "Plane-wave PAW DFT in our DFT code, at the one k-point (¼, ¼, ¼) and at the film's own fixed lattice. r²SCAN found the structures, with the middle of a smooth cutoff at 330 eV in the searches and then at 540 eV. HSE06, DD-PBE0 and HISS are single points at those structures, at 510 eV. DD-PBE0 has 1/ε∞ = 0.246 of exact exchange, by the film's calculated ε∞, and HISS is a double range-separated hybrid. An even number of electrons was relaxed without spin, and then tested for a lower magnetic state in r²SCAN, but in the hybrids only at saddles with a narrow gap. \"HSE06, relaxed\" is no single point, but has each structure converged again in HSE06. At each charge DFT relaxed starting structures about the site, and for a full shell that stayed there a learned potential proposed more. The lowest form at the site was taken, which needn't be the lowest in the cell. Where hops were searched, it then settled, step by step, into any lower minimum that it reaches with its electrons kept, either over less than 0.2 eV or, if that minimum is no hop away, by a way no higher than its lowest hop. Values are for the settled form unless they say otherwise. A vacancy lies at that O site of the perfect film which is left over when all O are matched to those by the least movement, so it can move while trapped electrons stay on some of the same metals. An ionised one often settles at another site, and its main level then includes that move. Annealing, which wasn't done, would let an ionised one find lower sites and the glass close up further about it, and so raise its levels. A formation energy has the Fermi level at the conduction edge, counts O from ½O₂ and H from ½H₂ at rest, and has Kumagai and Oba's correction for a charge's images. A level (q/q′) is the Fermi level at which those charges tie. Levels are counted from the same method's conduction edge in the perfect cell, with its atoms at rest, so a negative one is in the gap and a positive one in the band. That edge is at Γ, from a 2×2×2 mesh. Electrons that spread over more than a quarter of the atoms are the band's, and give no value. Atoms' shares and charges, lengths and harmonic wavenumbers are r²SCAN's. A free energy adds the ideal gas and three modes for each atom that comes or goes, and no other change in the film's vibrations or edges. To see whether the glass itself had relaxed, each full shell's form was undone, with any missing O put back in the best of up to 25 holes. A form one hop away wasn't, and may include such a gain. It's the end of one of the lowest few hops, and others may end lower. In, Ga and Zn count as bonded to O within 2.65, 2.35 and 2.5 Å, and to H within 2.45, 2.2 and 2.25. A bond to O is broken or made if it passes that by 0.15 Å on both sides. Coordinates are in Å from the O, the vacant site, the H or the middle of two H.", "film's_making": "The film is modelled by 8 cubic, periodic and stoichiometric cells of 168 atoms, with no surface and no hydrogen of their own. A learned potential cooled each from a melt, at 30 K/ps from 1,900 to 700 K, at no pressure. Most compositions were cooled more slowly, but those like this one then tend to crystallise. r²SCAN relaxed the cells to zero pressure, though a cube keeps a shear stress of about 1 GPa, and aged them: it put a vacancy (neutral, and +2) or a proton at each O, or a hydride beside each metal atom, relaxed, undid that and relaxed again, and kept any form that was over 0.04 eV lower with no O–O or metal–metal bond. A wider search can still find lower ones. A sputtered or ALD film isn't made so, and its structure may differ.", "known_errors": "At 34 sites r²SCAN's search was repeated with twice the effort and another seed. Of their 60 forms, 49 kept their energy within 0.05 eV. Seven came out lower, by up to 0.4 eV (about 30% of r²SCAN's gap), and four higher, by up to 0.75. Forms in five compositions were relaxed again in cells eight times as large, in r²SCAN at the lower cutoff and with no new search. Some bare vacancies then gave their electrons to the band, and fell by 0.4 to 1.5 eV (30% of r²SCAN's gap or more), so the small cell can hold forms that a film wouldn't. They were all three neutral ones whose filled level lay within 0.3 eV of the conduction edge, three of 13 from there to 0.7, and seven of nine at +1 within 0.6, but none of 13 deeper forms. With electrons kept at the defect, 39 levels moved by 0.05 eV (root mean square; 4% of that gap), and 81 formation energies by 0.06, but 20 others, in which more than five atoms move over 0.5 Å, by 0.18 (15%). At the same structures, 16 r²SCAN levels differed in VASP by 0.04 eV, and 40 formation energies by 0.07 (root mean squares; 3 and 5% of the gap). From each method's conduction edge, 29 levels lay on average 0.57 eV higher in r²SCAN than in the RPA with G₀W₀'s edge, and 0.40 higher in HSE06 (19 and 14% of G₀W₀'s gap). DD-PBE0's and HISS's differed from the RPA's by 2 and 5% of it (root mean squares), though their gaps are 17% wider. Where the ionised vacancy barely stays at its site, how far it settles depends on the search. ", "lab_check": "We found no measured thermodynamic level or formation energy of this defect in an amorphous film, so those and their trends with composition are unchecked. In crystalline ZnO, each method makes the vacancy deep, with no stable +1 charge, as is observed. Its filled level's depth there was 32% (1.0 eV) less than its absorption peak's energy in HSE06, which misses our bar of 0.8 eV, and 9 to 11% less in DD-PBE0 and HISS. With no bar set, 53 neutral vacancies' filled levels in amorphous InGaZnO₄ were compared with the mean optical depths of states in two sorts of transistor, which were put down to vacancies only by comparison with DFT. On average HSE06's were 17 and 31% too shallow, DD-PBE0's 36 and 13% too deep, and HISS's within 15%. HSE06's gap of amorphous InGaZnO₄ is 21% under measured ones, and DD-PBE0's and HISS's are 8 to 9% over.", "cell": {"atoms": "In48 Zn24 O96", "side_Å": 13.01, "film's_density_g/cm³": 6.48}, "site": "cell 7, site 147 (In3Zn), an O that was chosen at random, apart from its cell's others", "that_O_in_the_perfect_film": {"its_metals_(and_how_many_O_each_has)": "In at 2.11 Å (5 O), In at 2.14 Å (5 O), In at 2.16 Å (6 O), Zn at 2.39 Å (5 O)", "Bader_charge_e": -1.3, "electron's_potential_energy_over_the_mean_at_O_eV": 0.65, "atoms_within_3.5_Å_xyz": "O 0.00 0.00 0.00; In -1.68 0.86 0.93; In 0.75 -1.77 0.94; In 0.38 -0.54 -2.06; Zn 1.41 1.16 1.54; O 1.11 -2.30 -1.02; O -0.36 1.41 2.45; O -1.18 -1.93 1.80; O 2.59 1.39 0.13; O 1.53 -0.62 2.51; O -1.39 0.47 -2.66; O 1.18 1.44 -2.43; O -1.76 2.48 -0.36; O -3.14 -0.26 -0.06; In -0.72 2.45 -2.20"}, "cell's_gap_eV": {"r²SCAN": 0.91, "HSE06": 1.94, "DD-PBE0": 2.59, "HISS": 2.83, "HSE06, relaxed": 2.01}, "calculated_static_permittivity_in_the_correction": 14.2, "charges": [{"charge": "+2", "starting_structures": "26", "film's_change": {"furthest_move": "In by 0.92 Å", "move_over_0.5_Å": "1 In, 2 Zn and 3 O", "bonds_broken": "3 Zn–O", "bonds_made": "4 In–O and 2 Zn–O"}, "atoms_within_3.5_Å_xyz": "In -1.75 0.77 1.21; O -1.06 -1.38 1.51; In 0.94 -1.83 1.04; O 1.05 -1.90 -1.00; In 0.44 -0.57 -2.51; Zn 1.64 1.24 1.80; O -1.43 2.37 -0.10; O 2.50 1.31 0.12; O -0.24 1.37 2.49; O -1.37 0.46 -2.61; O 1.23 1.39 -2.39; O 1.89 -0.61 2.35; O -3.09 -0.15 -0.10; In -0.65 2.42 -2.07", "formation_energy_eV": {"r²SCAN": 1.33, "HSE06": 1.46, "DD-PBE0": 2.04, "HISS": 2.4, "HSE06, relaxed": 1.56}, "of_which_the_images'_correction_in_r²SCAN_eV": 0.33}, {"charge": "+1", "starting_structures": "3, of which 3 gave electrons to the conduction band", "no_form": "r²SCAN found none here, and the hybrids weren't tried."}, {"charge": "0", "starting_structures": "73, of which 56 gave electrons to the conduction band and 4 went to another place or bonding", "trapped_electrons": {"of_the_highest_filled_level": "In with 3 O has 24% (and gains 0.81 e)"}, "film's_change": {"furthest_move": "In by 0.94 Å", "move_over_0.5_Å": "1 In and 4 O", "bonds_broken": "2 In–O and 2 Zn–O", "bonds_made": "4 In–O and 1 Zn–O"}, "atoms_within_3.5_Å_xyz": "In -0.97 0.68 0.32; In 0.82 -1.84 0.97; In 0.43 -0.58 -2.27; O 1.15 -2.13 -1.02; Zn 1.63 1.17 1.71; O -0.34 1.27 2.31; O 2.52 1.27 0.04; O -1.01 -1.80 2.03; O -1.43 2.51 -0.47; O -1.39 0.45 -2.56; O -3.00 0.02 0.11; O 1.98 -0.69 2.18; O 1.21 1.34 -2.54", "trapped_electrons'_Kohn–Sham_level_eV": {"r²SCAN": -0.13, "HSE06": -0.56, "DD-PBE0": -1.16, "HISS": -0.93, "HSE06, relaxed": -0.68}, "formation_energy_eV": {"r²SCAN": 3.55, "HSE06": 3.42, "DD-PBE0": 3.44, "HISS": 3.98, "HSE06, relaxed": 3.4}}], "level_(+2/0)_from_the_conduction_edge_eV": {"r²SCAN": 1.11, "HSE06": 0.98, "DD-PBE0": 0.7, "HISS": 0.79, "HSE06, relaxed": 0.92}, "stable_charge_at_the_conduction_edge,_before_any_hop": {"r²SCAN": "+2", "HSE06": "+2", "DD-PBE0": "+2", "HISS": "+2", "HSE06, relaxed": "+2"}, "those_methods_agree_on_it": true, "notes": ["At charge +2, the film doesn't go back once the defect is undone, but in r²SCAN stays 0.14 eV over where it began.", "At charge 0, in r²SCAN, the highest filled level lies over the conduction edge or within 0.3 eV of it, so in a larger cell the band may take its electrons.", "At charge 0, r²SCAN's search found a way under 0.2 eV high on which it gives electrons to the conduction band.", "At charge 0, the first starts gave no form, so further ones moved metals or an O by 1 to 3 Å, and how fast this one arises is unknown.", "At charge 0, a start in which the vacancy went to another site lay 0.9 eV lower in the search."], "note_on_the_runs": "A run of rough relaxations has up to four, with the time of all and the steps of the longest.", "run_times": ["rough r²SCAN relaxations of a search, in our DFT code, 38 runs (167 to 168 atoms): 61 to 1,577 s each on 4 vCPUs (AMD EPYC, AMD EPYC 9755, Intel Xeon).", "relaxations with a learned potential, and not DFT, 2 runs (167 atoms): 6 to 8 s each on one shared H100.", "rough r²SCAN relaxations of a search, in our DFT code, 7 runs (167 to 168 atoms): 54 to 535 s each on 8 vCPUs (AMD EPYC).", "r²SCAN relaxation and single point, in our DFT code, 4 runs (167 to 168 atoms): 164 to 331 s each on 8 vCPUs (AMD EPYC, AMD EPYC 9755, Intel Xeon).", "single points in HSE06, DD-PBE0, HISS, with the search for lower states, in our DFT code, 2 runs (167 to 168 atoms): 38 to 51 s each on one H200.", "HSE06 relaxation and single point, in our DFT code, 2 runs (167 to 168 atoms): 23 s each on one H200.", "single points in HSE06, DD-PBE0, HISS, with the search for lower states, in our DFT code (167 atoms): 63 s on one H100.", "HSE06 relaxation and single point, in our DFT code (167 atoms): 38 s on one H100.", "the molecule O₂ in each method, in our DFT code (2 atoms): 246 s on 8 vCPUs (AMD EPYC).", "r²SCAN force constants by finite differences, in our DFT code (168 atoms): 159 s on 8 vCPUs (AMD EPYC).", "single points in r²SCAN, HSE06, DD-PBE0, HISS, with the search for lower states, in our DFT code (168 atoms): 124 s on one H200.", "single points in HSE06, with the search for lower states, in our DFT code (168 atoms): 36 s on one H200."]}